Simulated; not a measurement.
{"formula": "AgBi3Te5", "space_group": "C2/m", "property": "point defect", "of": {"defect": "Te vacancy", "site": ["Te", "4i", 0.3369, 0, 0.7592]}, "method": {"name": "DD-RSH-CAM supercell at one k-point, with the atoms held where r²SCAN+rVV10 left them after a search in PBEsol, and corrected for its size", "program": "VASP 6.6.1, with our DFT code for the band gap and the permittivities, and pydefect 0.10.1 for the correction", "known_error": "Seven anion vacancies' levels were 0.2 eV from measured ones on average."}, "notes": ["The remaining notes are on the crystal's structure and ground state.", "The ground state's band edges weren't searched for again with spin–orbit coupling, so its gap with that may be too wide. The ground state's two gaps alone don't show whether spin–orbit coupling has inverted the bands.", "r²SCAN+rVV10 puts Cu's and Ag's filled d levels too high, so such a compound's gap is typically 0.6 to 1.1 eV too narrow, and can close.", "With spin–orbit coupling a gap in r²SCAN+rVV10 is usually too narrow, unless the bands are inverted, so it needn't be nearer the real one than the gap without."], "caution": "Some of these results are doubtful; see the notes after them.", "values": {"host_band_gap_eV": 0.54, "stable_charges": [2, 0], "further_charges_may_be_stable": true, "transition_levels": [{"charges": "+2/0", "above_valence_band_eV": 0.16, "below_conduction_band_eV": 0.38}]}, "structure": {"cell": {"a": 14.661, "b": 4.412, "c": 18.42, "beta": 94.15}, "sites": [["Ag", "2a", 0, 0, 0], ["Ag", "2d", 0, 0.5, 0.5], ["Bi", "4i", 0.0295, 0, 0.2862], ["Bi", "4i", 0.2424, 0, 0.6069], ["Bi", "4i", 0.2809, 0, 0.1058], ["Te", "4i", 0.0707, 0, 0.8623], ["Te", "4i", 0.1328, 0, 0.4476], ["Te", "4i", 0.3369, 0, 0.7592], ["Te", "4i", 0.357, 0, 0.9627], ["Te", "4i", 0.4084, 0, 0.3596]], "relaxed_in": "r²SCAN+rVV10", "starting_structure": "a guess, made by putting other elements into another crystal's structure, and relaxing or resizing it with learned potentials"}, "ground_state": {"method": "r²SCAN+rVV10", "program": "our DFT code", "energy_above_hull_meV_per_atom": 25, "magnetic_order": "none"}, "notes_on_the_results": {"notes": ["Those differ slightly, which adds to the error of any difference between the runs, and can by itself fail a check.", "Charges from +2 to 0 were calculated, in a supercell of 54 atoms whose images lie 9.9 Å apart. There, at one mean-value k-point, away from Γ, VASP relaxed nine defect structures with PBEsol, and then, with r²SCAN+rVV10, the best at each charge that the defect held. A relaxation stops, often at its first step in the second functional, once it is predicted to gain under 4 meV more in the first or 8 meV in the second, and that gain is counted. One that runs out of steps may have up to 50 meV left. The size correction (after Kumagai and Oba) uses a static permittivity taken as 40 to 172 by axis. In our DFT code's perturbation theory with r²SCAN a polar vibration is too near zero in frequency to fix the permittivity, and that vibration is taken as real and very soft. That functional gives this crystal a direct gap of only 0.48 eV, so the permittivity is a rough one, from a coarse k-mesh that avoids the points of high symmetry. Of three sites it is on the one that is lowest at a charge of +2, by 0.32 and 0.40 eV in PBEsol. Its other charges were started only there, and on another site its levels may differ. Of the five sites that Te has, only three were calculated.", "VASP then ran DD-RSH-CAM on three of the defect's structures and on the perfect cell, with the atoms held. Those are the states that were stable in r²SCAN or might become so, and the hybrid hasn't tested any other charge. The valence-band top is the perfect cell's highest level, moved by r²SCAN's step from its k-point to the true top, and the gap of 0.5 eV is DD-RSH-CAM's by our DFT code. These values leave out spin–orbit coupling, which narrows the ground state's gap by 0.34 eV. DD-RSH-CAM's share of exact exchange falls from 100% at short range to 4% at long range, which is the inverse of the crystal's electronic permittivity, and is half way between at 0.4 Å.", "As the Fermi level rises through the gap, the defect's charge goes from +2 to 0. (+2/0) lies 0.16 eV above the valence-band top and 0.38 eV below the conduction-band bottom. It takes more than one electron at once (negative U), and there the charge +1 lies 0.25 eV higher. No negative state was found to be stable in the gap.", "Counting from the valence-band top, the study from r²SCAN+rVV10's energies, in HSE06's gap of 0.6 eV, has (+2/0) at 0.15 eV. That puts (+2/0) 0.45 eV below HSE06's conduction-band bottom.", "At a charge of +2, its 3 nearest Bi (at first 3.04 to 3.10 Å away) move about 0.15 Å outwards. At a charge of 0, its 3 nearest Bi (at first 3.04 to 3.10 Å away) move by up to 0.8 Å inwards.", "No run was made at a negative charge, since the search stops where PBEsol shows no level of the defect's own for more electrons, so such a state isn't ruled out. That near the valence-band top, and at so high a charge, (+2/0) may not lie in the gap at all, given the error of the correction for the cell's size. Not every starting structure settled in the search for a distortion that traps an electron at a charge of +2, so a lower state at a charge of +1 may have been missed."]}, "run_times": {"this_property": ["Our DFT code, r²SCAN DFPT permittivity and Born charges with their ground state, 2 runs (18 atoms): 5.8 min (15 k-points) and 15 min (80 k-points, 160-point k-mesh for the field's response in a reduced basis) on 16 vCPUs (AMD EPYC).", "Our DFT code, r²SCAN DFPT permittivity and Born charges with their ground state (18 atoms, 300 k-points, further k-points of its own for the field's response): 26 min on 16 vCPUs (Intel Xeon).", "Our DFT code, RPA@r²SCAN dielectric matrix at one q-point with its ground state (18 atoms, 3 k-points, 2,479 empty bands, 100 eV screening cutoff): 2.6 min on 16 vCPUs (AMD EPYC).", "Our DFT code, DD-RSH-CAM single point, 2 runs (18 atoms, 24 k-points): 5.3 to 5.7 min each on 32 vCPUs (Intel Xeon).", "Our DFT code, DD-RSH-CAM's screened stand-in single point with band energies (18 atoms, 24 k-points, bands at 4 k-points): 5.0 min on 32 vCPUs (Intel Xeon).", "Our DFT code, r²SCAN single point (18 atoms, 15 k-points): 10 s on 4 vCPUs (AMD EPYC).", "Our DFT code, r²SCAN single point (18 atoms, 80 k-points): 12 s on 16 vCPUs (AMD EPYC).", "Our DFT code, r²SCAN single point with band energies, 5 runs (18 atoms, 48 k-points): from 12 s (bands at 11 k-points) to 21 s (bands at 60 k-points) on 16 vCPUs (AMD EPYC), summing to 73 s.", "Our DFT code, r²SCAN single point with band energies (18 atoms, 40 k-points, bands at 4 k-points): 24 s on 4 vCPUs (AMD EPYC).", "Our DFT code, HSE06 single point with band energies (18 atoms, 24 k-points, bands at 4 k-points): 4.2 min on 32 vCPUs (AMD EPYC).", "Our DFT code, HSE06 single point (18 atoms, 24 k-points): 3.0 min on 32 vCPUs (AMD EPYC).", "Our DFT code, r²SCAN DFPT Γ-point phonons with their ground state (18 atoms, 15 k-points): 33 min on 16 vCPUs (AMD EPYC).", "pydefect, finite-size charge corrections, 10 runs: 2 to 4 s each on 4 vCPUs, summing to 28 s.", "Its runs, timed or not, include those on the perfect crystal, and the semilocal search for the defect's structures."]}}